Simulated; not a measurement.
{"formula": "Sc2P3N7", "space_group": "P-42_1m", "property": "Seebeck coefficient against doping and temperature", "of": {"carriers": "electrons"}, "method": {"name": "Boltzmann equation at a constant relaxation time, on r²SCAN's bands with spin–orbit coupling", "program": "The DFT code and BoltzTraP2 26.3.1", "known_error": "In our only tests with gaps over 1 eV in r²SCAN, on three oxides and TiCoSb, whose gaps reach 2.2 eV, it fell short of all 14 measured coefficients, typically by a third."}, "notes": ["BoltzTraP2 interpolated the bands from 110 k-points that symmetry leaves distinct, and misses further points near the edges by about 2 meV.", "Each mass is that of one parabolic band with as many electrons and the same conductivity or Seebeck coefficient.", "The values without an axis are for grains of all orientations side by side.", "While one sign of carrier conducts, the coefficient depends on how the relaxation time changes with energy, and not on its length. The second set of values has scattering in proportion to the density of states, which in doped crystals missed measurements by more, nearly always falling short, and sometimes had the wrong sign.", "The highest power factor is sought among the dopings of 10¹⁷ to 10²¹ per cm³ that give the coefficient the carriers' own sign, and leave the Fermi level within 0.5 eV of the gap.", "Doping only moves the Fermi level in the static crystal's bands, which is crude at 10²¹ per cm³. Phonon drag and polarons are left out, and whether the crystal can be so doped or so heated isn't calculated.", "The remaining notes are on the crystal's structure and ground state.", "The gap in r²SCAN is typically 20 to 30% too narrow, by our tests."], "values": {"net_doping_per_cm3": [1e+18, 1e+19, 1e+20, 1e+21], "seebeck_coefficient_microvolt_per_K": {"300 K": [-522, -325, -146, -36], "600 K": [-615, -418, -226, -75], "900 K": [-676, -478, -284, -112]}, "seebeck_coefficient_with_scattering_by_density_of_states_microvolt_per_K": {"300 K": [-465, -270, -100, 11], "600 K": [-554, -356, -166, -5], "900 K": [-612, -414, -219, -41]}, "seebeck_coefficient_by_axis_microvolt_per_K": {"a": {"300 K": [-520, -324, -145, -34], "600 K": [-613, -415, -224, -72], "900 K": [-673, -475, -280, -109]}, "c": {"300 K": [-527, -331, -151, -41], "600 K": [-624, -426, -235, -85], "900 K": [-687, -489, -294, -124]}}, "conductivity_over_relaxation_time_1e18_per_ohm_m_s": {"300 K": [0.022, 0.22, 2.0, 13], "600 K": [0.018, 0.18, 1.7, 11], "900 K": [0.013, 0.13, 1.2, 8.2]}, "conductivity_over_relaxation_time_by_axis_1e18_per_ohm_m_s": {"a": {"300 K": [0.026, 0.26, 2.4, 15], "600 K": [0.021, 0.21, 2.0, 12], "900 K": [0.015, 0.15, 1.4, 9.4]}, "c": {"300 K": [0.013, 0.13, 1.3, 9.6], "600 K": [0.012, 0.12, 1.1, 7.9], "900 K": [0.0086, 0.086, 0.83, 6.0]}}, "fermi_level_above_the_conduction_band_bottom_eV": {"300 K": [-0.09, -0.03, 0.05, 0.23], "600 K": [-0.25, -0.13, 0.0, 0.19], "900 K": [-0.44, -0.26, -0.07, 0.14]}, "conductivity_mass_in_electron_masses": {"300 K": [1.3, 1.3, 1.4, 2.1], "600 K": [1.6, 1.6, 1.7, 2.6], "900 K": [2.2, 2.2, 2.3, 3.4]}, "seebeck_mass_in_electron_masses": {"300 K": [1.2, 1.2, 1.3, 1.2], "600 K": [1.3, 1.3, 1.3, 1.3], "900 K": [1.4, 1.4, 1.4, 1.4]}, "highest_power_factor_over_relaxation_time_1e10_W_per_m_K2_s": {"300 K": 4.4, "600 K": 9.8, "900 K": 13}, "doping_at_that_power_factor_per_cm3": {"300 K": 1e+20, "600 K": 2e+20, "900 K": 4e+20}, "seebeck_coefficient_at_that_power_factor_microvolt_per_K": {"300 K": -138, "600 K": -160, "900 K": -178}, "gap_of_these_bands_eV": 3.21}, "structure": {"cell": {"a": 7.218, "c": 4.793}, "sites": [["Sc", "4e", 0.1567, 0.6567, 0.4794], ["P", "2a", 0, 0, 0], ["P", "4e", 0.3562, 0.8562, 0.0384], ["N", "2c", 0, 0.5, 0.8105], ["N", "4e", 0.359, 0.859, 0.7095], ["N", "8f", 0.0901, 0.1597, 0.801]], "relaxed_in": "r²SCAN", "starting_structure": "a guess, made by putting other elements into another crystal's structure, and relaxing or resizing it with learned potentials"}, "ground_state": {"method": "r²SCAN", "program": "dft", "energy_above_hull_meV_per_atom": 0, "magnetic_order": "none"}, "notes_on_the_results": {"notes": ["The bands have a gap of 3.21 eV, against a gap of 3.21 eV without spin–orbit coupling.", "Within 0.3 eV of their bottom, the conduction bands have minima at Γ (one valley)."]}, "run_times": {"this_property": ["r²SCAN+SOC single point with band energies, 3 runs (24 atoms, 48 k-points): from 24 s (bands at 8 k-points) to 70 s (bands at 116 k-points) on 16 vCPUs (Intel Xeon), summing to 2.1 min.", "BoltzTraP2, band interpolation and Boltzmann transport (24 atoms, 34 bands, 110 irreducible k-points): 6 s on 4 vCPUs (AMD EPYC).", "BoltzTraP2, band interpolation and search for valleys (24 atoms, 34 bands, 110 irreducible k-points): 2 s on 4 vCPUs (AMD EPYC).", "Together these used 34 vCPU-minutes."]}}